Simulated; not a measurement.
{"formula": "FrK5Cl6", "space_group": "C2/m", "property": "spin–orbit splittings at the band edges", "method": {"name": "r²SCAN with spin–orbit coupling", "program": "dft", "known_error": "In our tests on 11 semiconductors with no atom heavier than tellurium, r²SCAN's split-off energies were typically 5% under the measured ones (in Carrier and Wei, arXiv:cond-mat/0403409), while its gaps are usually too narrow, and its spin splittings have had only one test against measurement (Sakano et al., arXiv:1205.3005)."}, "notes": ["The bands, and so the gap, were made self-consistent with spin–orbit coupling, with no atom moved.", "The crystal has an inversion, which with time reversal keeps every level twofold, so no band's spins are split.", "Coordinates of k are in the reciprocal axes of the conventional cell.", "The remaining notes are on the crystal's structure and ground state.", "Nearly all the compounds of Fr from which the hull is built are copies of like elements' compounds, so a missing competing phase is likelier than usual.", "The gap of a halide in r²SCAN+rVV10 is typically 25 to 35% too narrow, by our tests."], "values": {"r²SCAN_gap_without_the_coupling_eV": 5.56, "r²SCAN_gap_with_the_coupling_eV": 5.47, "valence_top_at": "zone-boundary point k = (0, 1, 0.5)", "conduction_bottom_at": "Γ", "valence_spin_splitting_meV": 0, "valence_spin_splitting_coefficient_α_eV_Å": 0, "conduction_spin_splitting_meV": 0, "conduction_spin_splitting_coefficient_α_eV_Å": 0}, "structure": {"cell": {"a": 7.847, "b": 13.566, "c": 7.822, "beta": 109.67}, "sites": [["Fr", "2a", 0, 0, 0], ["K", "2d", 0, 0.5, 0.5], ["K", "4g", 0, 0.3324, 0], ["K", "4h", 0, 0.1619, 0.5], ["Cl", "4i", 0.2678, 0, 0.7379], ["Cl", "8j", 0.234, 0.3218, 0.7386]], "relaxed_in": "r²SCAN+rVV10", "starting_structure": "a guess, made by putting other elements into another crystal's structure, with its cell estimated from like compounds, by learned potentials and a fit to DFT's volumes"}, "ground_state": {"method": "r²SCAN+rVV10", "program": "dft", "energy_above_hull_meV_per_atom": 29, "magnetic_order": "none"}, "notes_on_the_results": {"notes": ["Without the coupling, the valence edge at the zone-boundary point k = (0, 1, 0.5) has three levels within 283 meV. With it, the second pair of levels there lies 137 meV lower than the first, and the third 359 meV lower. The closest fit to one threefold level has a split-off energy of 193 meV. That doesn't count as a value, since without the coupling another level lies only 4.9 meV beyond them, and may be among those pairs.", "Without the coupling, the conduction edge isn't a threefold level that lies clear of the other bands, so it gets no split-off energy."]}, "run_times": {"this_property": ["r²SCAN single point (12 atoms, 3×3×3 k-mesh): 18 s on 4 vCPUs (Intel Xeon).", "r²SCAN single point (12 atoms, 5×5×5 k-mesh): 9 s on 16 vCPUs (Intel Xeon).", "r²SCAN single point with band energies (12 atoms, 3×3×3 k-mesh, bands at 80 k-points): 17 s on 16 vCPUs (Intel Xeon).", "r²SCAN single point with band energies, 2 runs (12 atoms, 3×3×3 k-mesh): 26 s (bands at 15 k-points) and 29 s (bands at 21 k-points) on 4 vCPUs (Intel Xeon).", "r²SCAN+SOC single point with band energies (12 atoms, 3×3×3 k-mesh, with a search for the band edges over many further k-points): 5.6 min on 16 vCPUs (Intel Xeon).", "Together these used 1.7 vCPU-hours."]}}